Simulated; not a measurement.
{"formula": "Cd4ZnS5", "space_group": "R3m", "property": "refractive index and optical absorption", "method": {"name": "r²SCAN by independent particles, moved to HSE06's gap, without excitons, local fields, phonons or spin–orbit coupling", "program": "dft", "known_error": "In our tests on 54 crystals with direct gaps over 1.2 eV, it missed the refractive index measured below the gap by 3% on average, while Abbe numbers were about a quarter too high, and absorption near the edge was often only half the measured."}, "notes": ["The onsets share the error of HSE06's gap. In our tests on 150 semiconductors to which it gave 1 to 4 eV, HSE06 missed the measured gap by 0.3 eV on average, and was up to about 1 eV too narrow in ionic ones.", "The remaining notes are on the crystal's structure and ground state.", "The gap in r²SCAN is typically 20 to 30% too narrow, by our tests."], "structure": {"cell": {"a": 4.078, "c": 50.372}, "sites": [["Cd", "3a", 0, 0, 0], ["Cd", "3a", 0, 0, 0.1963], ["Cd", "3a", 0, 0, 0.4019], ["Cd", "3a", 0, 0, 0.5981], ["Zn", "3a", 0, 0, 0.7988], ["S", "3a", 0, 0, 0.0503], ["S", "3a", 0, 0, 0.2465], ["S", "3a", 0, 0, 0.4524], ["S", "3a", 0, 0, 0.6484], ["S", "3a", 0, 0, 0.8449]], "relaxed_in": "r²SCAN", "starting_structure": "a calculated one from the Alexandria database"}, "values": {"refractive_index_at_long_wavelengths": 2.29, "electronic_permittivity": 5.26, "refractive_index_at_589_nm": 2.49, "refractive_index_at_589_nm_by_polarisation": {"across c": 2.48, "along c": 2.49}, "birefringence_at_long_wavelengths": 0.019, "birefringence_at_589_nm": 0.005, "abbe_number": null, "onset_of_direct_absorption_at_1_per_μm_eV": 2.24, "onset_above_band_gap_eV": 0.04, "onset_of_direct_absorption_at_10_per_μm_eV": 3.49, "direct_absorption_at_589_nm_per_μm": 0, "efficiency_of_an_ideal_solar_cell_0.5_μm_thick_by_direct_absorption_percent": 17.2}, "ground_state": {"method": "r²SCAN", "program": "dft", "energy_above_hull_meV_per_atom": 24, "magnetic_order": "none"}, "notes_on_the_results": {"notes": ["Every transition is moved up by 0.58 eV, which makes the least direct gap 2.20 eV, as in HSE06. That is also its band gap.", "The transition across r²SCAN's least direct gap, at Γ, is allowed: its Kane energy 2|p|²/m is 5.1 eV, as a mean over polarisations (7.7 across c and 0.00 along c). That is summed over the 2 transitions within about 0.03 eV of the lowest. Another strong transition lies only 0.10 eV higher, and isn't counted.", "Some polarisation reaches 1 per μm at 2.22 eV, and at 2.31 eV all of them do, a spread of 0.09 eV. By axis, it is first reached at 2.22 eV across c and 2.31 eV along c.", "Up to 9 eV, the mean ε₂, smoothed, has peaks of 9.3 at 6.6 eV and 7.7 at 8.7 eV.", "The mean index rises by 0.1314 from 656 to 486 nm, for an Abbe number of 11.3, which doesn't count, since the crystal absorbs at or near those wavelengths.", "Sunlight (AM1.5G) offers 10.6 mA/cm² above the band gap of 2.20 eV, of which a film 500 nm thick on a mirror, with no reflection at its front, absorbs 9.8. With only the radiative loss of a perfect absorber with that gap, a film's efficiency would be 17.2%."]}, "run_times": {"this_property": ["HSE06 single point (10 atoms, 49 k-points): 29 s on 16 vCPUs (AMD EPYC).", "r²SCAN single point with independent-particle optics, 2 runs (10 atoms, 100 k-points): 16 s (1 k-point for the optics, 18 empty bands) and 2.4 min (45 empty bands) on 4 vCPUs.", "Together these used 18 vCPU-minutes."]}}